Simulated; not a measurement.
{"formula": "HgCd2PuO6", "space_group": "P1", "property": "magnetic ground state among collinear orders", "method": {"name": "r²SCAN+U (U = 1 eV on Pu)", "program": "dft", "known_error": "Our tests don't give its error for the magnetic order of a compound of Np or Pu, and it can choose the wrong order, or give one to a crystal that really has none."}, "notes": ["The moments are spins alone, and a site's is that within a sphere whose radius is about 0.4 of its atom's shortest bond.", "A label such as O2 counts that element's sites, in the structure's order.", "The values with spin–orbit coupling rest on a further run, with no atom moved and the spins started along c. All the others leave it out. A small change in an actinide's spin doesn't show that the coupling matters little.", "The moments on plutonium are the spins alone, without the orbital moment, which opposes the spin and is usually as large or larger. The real moments on plutonium, and their order, may be quite different, or they may vanish."], "caution": "Some of these results are doubtful; see the notes after them.", "values": {"magnetic_order": "ferromagnetic", "kind_of_order_is_decided_in_this_method": true, "net_moment_μB_per_formula_unit": 2.0, "magnetisation_T": 0.16, "site_moments_μB": {"Pu": 2.04, "O2": -0.1, "O3": -0.11, "O4": -0.12, "O5": -0.12}, "with_spin_orbit": {"sizes_of_spin_moments_μB": {"Pu": 1.88}, "net_spin_moment_μB_per_formula_unit": 1.91}, "without_it_on_the_same_k_points": {"sizes_of_spin_moments_μB": {"Pu": 2.04}, "net_spin_moment_μB_per_formula_unit": 2.0}, "list_of_orders": [{"order": "parallel spins", "energy_meV_per_magnetic_atom": 0}, {"order": "spins opposed in none of the Pu–Pu pairs at 5.55 Å, none at 5.86 Å and all at 5.96 Å", "energy_meV_per_magnetic_atom": 0.6}, {"order": "spins opposed in none of the Pu–Pu pairs at 5.55 Å, all at 5.86 Å and none at 5.96 Å", "energy_meV_per_magnetic_atom": 0.9}, {"order": "spins opposed in none of the Pu–Pu pairs at 5.55 Å, half at 5.86 Å and all at 5.96 Å", "energy_meV_per_magnetic_atom": 1.0}, {"order": "spins opposed in all of the Pu–Pu pairs at 5.55 Å, all at 5.86 Å and none at 5.96 Å", "energy_meV_per_magnetic_atom": 1.7}]}, "structure": {"cell": {"a": 5.553, "b": 5.863, "c": 5.958, "alpha": 94.59, "beta": 114.5, "gamma": 116.81}, "sites": [["Hg", "1a", 0, 0, 0], ["Cd", "1a", 0.3783, 0.1699, 0.6239], ["Cd", "1a", 0.4502, 0.7268, 0.152], ["Pu", "1a", 0.0027, 0.4982, 0.5164], ["O", "1a", 0.1827, 0.8852, 0.813], ["O", "1a", 0.1786, 0.7373, 0.3294], ["O", "1a", 0.4206, 0.5603, 0.762], ["O", "1a", 0.5906, 0.4434, 0.3033], ["O", "1a", 0.8582, 0.2956, 0.7337], ["O", "1a", 0.9028, 0.1039, 0.278]], "relaxed_in": "r²SCAN+U (U = 1 eV on Pu)", "starting_structure": "a calculated one from the Alexandria database"}, "ground_state": {"method": "r²SCAN+U", "program": "dft", "energy_above_hull_meV_per_atom": 105}, "notes_on_the_results": {"notes": ["By their coarse meshes of k-points, the list's energies can be several meV off.", "This is the lowest state found from ten collinear starts. The list's distances and energies, per Pu, are from rougher runs with fewer k-points, on the structure relaxed from parallel spins. With the full k-points, and relaxed only where that promised a gain, the best other state lies 0.6 meV per Pu higher. The list leaves out further states, from +1.6 up.", "The electrons with a U may settle in several states, and this is the lowest that a search found in this cell."]}}